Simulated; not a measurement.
{"material": "amorphous Ta₇₆Ti₂₄", "nominal_atomic_percent": {"Ta": 76.0, "Ti": 24.0}, "how_its_cells_were_made": "The learned potential PET-MAD-S 1.6 cooled 6 melts of about 100 atoms (starting temperature 2500 to 3000 K) at 61 to 210 K/ps, with its pressure corrected to DFT's, to 45% of their starting temperature, and then to 300 K in a few ps. VASP, in r²SCAN at one k-point, without spin, then relaxed each glass's atoms and volume at 0 K. So fast a quench leaves more disorder than a real glass has, and the composition may really crystallise or unmix.", "cell": "Number 5 of 6. One cell's values scatter about the glass's.", "atoms_in_the_cell": {"Ta": 76, "Ti": 24}, "structure": {"method": "A learned potential's quench, relaxed in r²SCAN by VASP.", "cubic_cell_side_angstrom": 12.227, "positions_angstrom": {"Ta": [[4.22, 4.68, 0.82], [5.97, 5.92, 5.98], [9.19, 3.34, 11.65], [6.74, 2.59, 1.45], [1.33, 10.14, 2.2], [4.16, 8.89, 10.47], [1.82, 3.23, 0.37], [1.12, 9.55, 11.7], [8.07, 9.79, 4.43], [8.97, 4.34, 2.18], [0.55, 10.68, 7.46], [5.21, 7.5, 1.29], [7.82, 10.37, 10.13], [5.45, 11.07, 8.34], [8.3, 2.49, 4.09], [11.8, 1.68, 11.9], [11.26, 3.17, 4.33], [11.44, 11.35, 0.63], [5.12, 6.33, 10.85], [10.0, 12.15, 7.75], [4.7, 0.73, 6.31], [0.04, 4.35, 10.8], [1.81, 1.98, 9.95], [2.97, 11.44, 9.95], [3.8, 10.16, 0.83], [0.96, 5.81, 8.36], [2.01, 0.17, 0.34], [8.32, 5.44, 7.48], [9.72, 9.14, 12.12], [10.39, 4.95, 9.06], [11.56, 8.18, 1.62], [3.58, 7.26, 5.75], [11.73, 7.3, 10.6], [5.59, 1.65, 3.96], [9.67, 2.74, 6.65], [4.86, 1.87, 9.02], [2.35, 0.66, 7.58], [5.42, 10.99, 4.06], [1.35, 8.64, 9.14], [1.25, 7.41, 3.67], [9.07, 7.8, 9.45], [5.63, 4.75, 8.47], [6.76, 9.71, 1.82], [7.38, 0.63, 8.42], [7.09, 5.54, 0.74], [7.52, 0.18, 5.75], [8.06, 3.06, 9.03], [2.12, 2.16, 5.03], [0.35, 3.29, 7.34], [7.22, 8.13, 11.67], [8.74, 5.22, 4.77], [5.48, 11.29, 11.18], [10.79, 9.92, 9.51], [11.12, 5.51, 6.17], [10.13, 0.37, 4.34], [8.64, 7.52, 2.4], [8.37, 7.7, 6.1], [7.71, 12.23, 2.9], [3.56, 2.44, 2.32], [6.61, 3.06, 6.39], [7.83, 5.62, 10.26], [2.98, 12.17, 3.24], [3.29, 4.24, 10.15], [4.2, 1.81, 11.79], [5.74, 9.22, 6.14], [0.78, 5.89, 0.87], [1.6, 5.19, 5.57], [7.11, 1.21, 11.24], [9.96, 6.12, 0.07], [0.28, 11.87, 10.08], [0.43, 1.18, 2.62], [12.14, 0.8, 6.0], [3.36, 9.55, 7.66], [11.45, 3.72, 1.39], [6.08, 3.68, 11.04], [9.7, 0.26, 10.64]], "Ti": [[6.21, 7.61, 3.89], [11.12, 5.83, 3.17], [3.66, 8.94, 3.49], [8.18, 10.01, 7.52], [2.58, 7.76, 1.24], [11.01, 2.11, 9.19], [3.65, 6.1, 3.28], [2.3, 6.67, 10.93], [9.75, 1.47, 1.66], [6.26, 4.7, 3.34], [9.92, 10.25, 2.56], [10.98, 7.77, 7.69], [0.01, 10.58, 4.34], [6.34, 7.85, 8.54], [1.04, 8.2, 6.28], [10.72, 8.04, 4.46], [8.3, 11.48, 0.4], [3.62, 6.76, 8.44], [5.28, 0.09, 1.56], [2.6, 10.86, 5.46], [3.2, 3.56, 7.41], [10.41, 10.21, 5.99], [4.16, 3.91, 4.89], [1.44, 4.15, 3.06]]}}, "density": {"method": "The volume that VASP's r²SCAN gave after the learned potential's quench.", "known_error": "Against 31 measured amorphous metals it was 3% high on average, and its root-mean-square error in a change was 9%.", "g_per_cm3": 13.5}, "resistivity": {"method": "Calculated by the Kubo–Greenwood formula, in r²SCAN without spin, by our plane-wave PAW DFT code, at 500 eV on a shifted 3×3×3 mesh. The formula's delta function is broadened to a half-width of 0.1 eV at 1/e of its height. The conductivity is averaged over the axes. The structure is VASP's relaxed one, with no thermal motion, so the temperature enters only by the Fermi function. Spin–orbit coupling, localisation beyond the cell, and a real sample's impurities, voids and surfaces are left out.", "known_error": "It narrowly missed our bar on 93 measured amorphous metals with under 40% of Mn, Fe and Co. It was about 10% low on average, and the root-mean-square error of the logarithm was 26% (32% among films), against 53% for one constant. By a split made afterwards, the 71 that are based on transition metals give 21% against 28%, with 83% of clearly different pairs in the right order, where our bar is 85%. All ten that measure over 300 µΩ cm came out at 0.4 to 0.7 of that. Only one of the 93 held nitrogen, and none was a boride or phosphide of an early transition metal.", "cautions": ["Some of these results are doubtful; see the notes after them."], "at_300_k_microohm_cm": 147.0, "at_other_broadenings_microohm_cm": {"0.05 eV": 142.0, "0.2 eV": 145.0, "0.4 eV": 140.0}, "notes_on_the_results": {"cautions": ["In this cell, Bragg reflections are stronger than in most of our glasses, and such partial order can lower the resistivity.", "Among the checked alloys that were calculated at 100 to 200 µΩ cm, one constant did as well as this method (22%), so a small difference from another such alloy may not be real."]}}, "density_of_states": {"method": "Our sums over the same levels, in r²SCAN without spin, by our plane-wave PAW DFT code, each broadened by exp(−x²/s²) with s = 0.15 eV, and counting both spins.", "known_error": "It wasn't checked against measurements. A measured Sommerfeld coefficient is larger than the bare one, by the electrons' coupling to vibrations and spins.", "at_the_fermi_level_per_ev_and_atom": 0.95}, "run_times": ["r²SCAN ground state and Kubo–Greenwood sums in our DFT code (100 atoms): 389 s on 16 vCPUs (AMD EPYC)."]}